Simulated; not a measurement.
{"formula": "TmNi2B2C", "space_group": "I4/mmm", "property": "relaxed structure and ground state", "method": {"name": "BEEF-vdW", "program": "VASP 6.6.1", "in_general": "The crystal is relaxed with density functional theory in VASP, a plane-wave PAW code, using BEEF-vdW, a nonlocal van der Waals functional that was trained on molecules, solids and surfaces, with spin. DFT starts from a learned potential's guess (PET-MAD or PET-OMat) where that lies near the starting structure, and from the starting structure too where the guess goes far. A few collinear magnetic orders are tried wherever a moment survives, and the relaxation keeps the starting symmetry unless such an order lowers it. All this is at 0 K, for perfectly ordered crystals, without zero-point energy, spin–orbit coupling or a Hubbard U. VASP gives the energies, forces and stresses, and our own optimiser moves the atoms and the cell, with the stress corrected for the finite cutoff.", "caveats": ["Holding 4f in the core can leave false steps in formation energy against La and Lu, which keep it in the valence. We haven't measured them in BEEF-vdW. A frozen 4f shell overstates the lanthanides' contraction. In our r²SCAN tests against measured cells, insulators' volumes were typically 2% too large with Pr or Nd and 1 to 2% too small with Dy to Tm, against 0.5% too large with Y, La or Lu.", "Our PAW files hold the 4f electrons of Tm in the core, as those of a trivalent ion, so its 4f moments and levels are left out unless a method treats that shell by name."]}, "notes": ["Tm is calculated as trivalent, with its 4f electrons held in the core, so their moment and levels are left out.", "Holding 4f in the core can leave false steps in formation energy against La and Lu, which keep it in the valence. We haven't measured them in BEEF-vdW. A frozen 4f shell overstates the lanthanides' contraction. In our r²SCAN tests against measured cells, insulators' volumes were typically 2% too large with Pr or Nd and 1 to 2% too small with Dy to Tm, against 0.5% too large with Y, La or Lu."], "structure": {"cell": {"a": 3.508, "c": 10.514}, "sites": [["Tm", "2a", 0, 0, 0], ["Ni", "4d", 0, 0.5, 0.25], ["B", "4e", 0, 0, 0.3587], ["C", "2b", 0, 0, 0.5]], "relaxed_in": "BEEF-vdW", "starting_structure": "a calculated one from the Materials Project", "before_relaxation": {"space_group": "I4/mmm", "cell": {"a": 3.493, "c": 10.482}, "sites": [["Tm", "2a", 0, 0, 0], ["Ni", "4d", 0, 0.5, 0.25], ["B", "4e", 0, 0, 0.358], ["C", "2b", 0, 0, 0.5]]}}, "values": {"volume_Å3_per_atom": 10.78, "density_g_per_cm3": 8.21, "formation_energy_eV_per_atom": -0.496, "band_gap_eV": 0.0, "magnetic_order_without_4f_moments": "none"}, "notes_on_the_results": {"notes": ["Relaxed TmNi₂B₂C: space group I4/mmm, 6 atoms in the primitive cell, 10.78 Å³ per atom, 8.21 g/cm³", "Neighbours: Tm has 4 C at 2.48 Å, 8 B at 2.89 Å, 8 Ni at 3.16 Å and 4 Tm at 3.51 Å. Ni has 4 B at 2.09 Å, 4 Ni at 2.48 Å and 4 Tm at 3.16 Å [NiB₄ tetrahedron, angles 107 to 114°]. B has 1 C at 1.49 Å and 4 Ni at 2.09 Å. C has 2 B at 1.49 Å (180° apart) and 4 Tm at 2.48 Å.", "Formation energy: −0.496 eV per atom, from hcp Tm (space group P6_3/mmc), ferromagnetic fcc Ni (space group Fm-3m), α-rhombohedral B (space group R-3m) and graphite (space group P6_3/mmc).", "Magnetism: no moments. No lower state came from starting with parallel spins. The first, coarse run had moments, which died in the relaxation. Tm's 4f moment is left out, since its 4f electrons are held in the core.", "Band gap (BEEF-vdW): none, so it is a metal. The density of states at the Fermi level, averaged over about 0.1 eV, is 0.60 per eV per atom."]}, "run_times": {"this_calculation": ["VASP, BEEF-vdW single point, 4 runs (6 atoms): from 29 s (400 k-points, light settings) to 61 s (400 k-points, spin-polarised, light settings) on 16 vCPUs (AMD EPYC), summing to 3.1 min.", "The learned potential PET-OMat, finite-difference Hessian to precondition DFT's relaxation, 3 runs (6 atoms): 7 to 8 s each on 4 vCPUs (AMD EPYC), summing to 23 s.", "VASP, BEEF-vdW relaxation, 3 runs (6 atoms): from 2.2 min (800 k-points, 3 steps) to 3.8 min (288 k-points, spin-polarised, 4 steps) on 16 vCPUs (AMD EPYC), summing to 8.5 min.", "VASP, BEEF-vdW single point with band energies (6 atoms, 800 k-points, bands at 172 k-points): 77 s on 16 vCPUs (AMD EPYC).", "Together these used 3.5 vCPU-hours."]}}